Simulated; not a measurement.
{"formula": "YCo5Ge3", "space_group": "Cmcm", "property": "magnetic ground state among collinear orders", "method": {"name": "r²SCAN", "program": "dft", "known_error": "On metals of V to Ni other than oxides and halides in our tests, it told rightly whether a magnet has a net moment or is an antiferromagnet in 82 of 96, made strong magnets' net moments 14% too large on average, and gave moments to 13 of 22 that have no magnetic order. Its competing phases and elements may have used any of our builds. Put on one zero, their energies agreed within 0.13 meV per atom in nine of ten, but about one magnetic run in fifty ended in another state."}, "notes": ["The moments are spins alone, and a site's is that within a sphere whose radius is about 0.4 of its atom's shortest bond.", "A label such as Co1 counts that element's sites, in the structure's order.", "Moments that are too large can reverse the polarisation's sign, as they do in iron.", "r²SCAN puts the magnetic metals Cr, Fe and Co too low in energy beside many of their compounds, so one that has been made can seem unstable, most of all where that element is among its competing phases.", "In our tests r²SCAN made most magnetic metals' net moments too large, a few by over half. A weak moment can be several times too large, and even a large one may not be real."], "caution": "Some of these results are doubtful; see the notes after them.", "values": {"magnetic_order": "ferromagnetic", "kind_of_order_is_decided_in_this_method": true, "net_moment_μB_per_formula_unit": 6.37, "magnetisation_T": 0.57, "site_moments_μB": {"Co1": 2.02, "Co2": 0.94, "Co3": 1.43}, "spin_polarisation_at_fermi_level_percent": -15, "list_of_orders": [{"order": "parallel spins", "energy_meV_per_magnetic_atom": 0}, {"order": "spins opposed in none of the Co3–Co3 pairs at 2.35 Å, none of the Co1–Co3 pairs at 2.51 Å, all of the Co2–Co2 pairs at 2.83 Å and all of the Co2–Co3 pairs at 4.04 Å", "energy_meV_per_magnetic_atom": 17.8}, {"order": "spins opposed in none of the Co3–Co3 pairs at 2.35 Å, half of the Co1–Co3 pairs at 2.51 Å, half of the Co2–Co2 pairs at 2.83 Å and all of the Co2–Co3 pairs at 4.04 Å", "energy_meV_per_magnetic_atom": 21}, {"order": "spins opposed in all of the Co3–Co3 pairs at 2.35 Å, none of the Co1–Co3 pairs at 2.51 Å, none of the Co2–Co2 pairs at 2.83 Å and none of the Co2–Co3 pairs at 4.04 Å", "energy_meV_per_magnetic_atom": 63}]}, "structure": {"cell": {"a": 3.964, "b": 12.564, "c": 10.531}, "sites": [["Y", "4c", 0, 0.2153, 0.25], ["Co", "4a", 0, 0, 0], ["Co", "8f", 0, 0.1836, 0.5545], ["Co", "8f", 0, 0.4617, 0.1386], ["Ge", "4c", 0, 0.9057, 0.25], ["Ge", "8f", 0, 0.3644, 0.5542]], "relaxed_in": "r²SCAN", "starting_structure": "a calculated one from the Alexandria database"}, "ground_state": {"method": "r²SCAN", "program": "dft", "energy_above_hull_meV_per_atom": 82}, "notes_on_the_results": {"notes": ["By their coarse meshes of k-points, the list's energies can be several meV off.", "The polarisation is averaged over about 0.1 eV, and is negative since it favours the minority spin.", "The crystal's relaxation moved far from the starting structure.", "This is the lowest state found from 28 collinear starts. The list's distances and energies, per Co, are from rougher runs with fewer k-points, on the structure relaxed from parallel spins. With the two compared states relaxed and with the full k-points, the best other state (spins opposed in none of the Co3–Co3 pairs at 2.35 Å, half of Co1–Co3 at 2.51 Å, half of Co2–Co2 at 2.83 Å and all of Co2–Co3 at 4.04 Å) lies 11.4 meV per Co higher. The list leaves out further states, from +38 up.", "The best other state, which lay at +21 meV per Co in the rougher runs, has relaxed into a structure that differs from the ground state's by a strain of up to 2.5% and shifts of up to 0.17 Å. A start with parallel spins that is relaxed from there reaches no clearly lower form."]}}